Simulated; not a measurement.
{"formula": "Li6Sb2S7", "space_group": "C2/m", "property": "band gap", "method": {"name": "HSE06, without phonons or spin–orbit coupling, but for the values that name the coupling", "program": "dft", "known_error": "In our tests HSE06 closed several narrow gaps, of up to 0.3 eV, and an optical one of 0.75 eV. A zero can also be false where the real crystal has a lower symmetry."}, "notes": ["The calculation keeps the crystal's symmetry, so it could miss a gap that needs orbitals or charges to order, or atoms to pair."], "structure": {"cell": {"a": 12.664, "b": 7.545, "c": 6.478, "beta": 109.83}, "sites": [["Li", "4i", 0.3493, 0, 0.2494], ["Li", "8j", 0.1406, 0.2197, 0.2733], ["Sb", "4i", 0.1275, 0, 0.7474], ["S", "2a", 0, 0, 0], ["S", "4e", 0.25, 0.25, 0], ["S", "4h", 0, 0.2398, 0.5], ["S", "4i", 0.2608, 0, 0.5425]], "relaxed_in": "r²SCAN", "starting_structure": "a calculated one from the Alexandria database"}, "values": {"band_gap_eV": 0.0, "band_gap_with_spin_orbit_eV": 0.0}, "ground_state": {"method": "r²SCAN", "program": "dft", "energy_above_hull_meV_per_atom": 66, "band_gap_eV": 0.0, "band_gap_with_spin_orbit_eV": 0.0, "magnetic_order": "none"}, "notes_on_the_results": {"notes": ["The valence and conduction bands overlap, by at least 0.46 eV.", "When HSE06 is made self-consistent with spin–orbit coupling, any gap is still under 0.05 eV."]}, "run_times": {"this_property": ["HSE06 single point with band energies (15 atoms, 60 k-points, bands at 5 k-points): 25 s on 16 vCPUs (Intel Xeon).", "HSE06+SOC single point with band energies (15 atoms, 60 k-points, bands at 3 k-points): 2.2 min on 32 vCPUs (Intel Xeon).", "Together these used 78 vCPU-minutes."]}}